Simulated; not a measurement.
{"formula": "YScO2(O2)", "space_group": "Cm", "property": "point defect", "of": {"defect": "Cl on O's site", "site": ["O", "2a", 0.7762, 0, 0.6639]}, "method": {"name": "DD-RSH-CAM supercell at one k-point, with the atoms held where r²SCAN left them after a search in PBEsol, and corrected for its size", "program": "VASP 6.6.1, with our DFT code for the band gap and the permittivities, and pydefect 0.10.1 for the correction", "known_error": "Seventeen donors' levels were 0.19 eV from measured ones on average, but the six deeper than 0.1 eV were 0.4 off and the worst 1.7."}, "notes": ["Only the nearest neighbours are listed, so longer bonds may be left out.", "The remaining notes are on the crystal's structure and ground state.", "The gap in r²SCAN is typically 20 to 30% too narrow, by our tests."], "caution": "Some of these results are doubtful; see the notes after them.", "structure": {"cell": {"a": 6.687, "b": 3.558, "c": 5.945, "beta": 96.06}, "sites": [["Y", "2a", 0, 0, 0], ["Sc", "2a", 0.3608, 0, 0.4551], ["O", "2a", 0.038, 0, 0.3874], ["O", "2a", 0.3278, 0, 0.0969], ["O", "2a", 0.5855, 0, 0.7637], ["O", "2a", 0.7762, 0, 0.6639]], "relaxed_in": "r²SCAN", "starting_structure": "a calculated one from the Alexandria database"}, "values": {"host_band_gap_eV": 6.95, "stable_charges": [1, 0, -1], "transition_levels": [{"charges": "+1/0", "above_valence_band_eV": 3.34, "below_conduction_band_eV": 3.6}, {"charges": "0/-1", "above_valence_band_eV": 3.36, "below_conduction_band_eV": 3.59}]}, "ground_state": {"method": "r²SCAN", "program": "our DFT code", "energy_above_hull_meV_per_atom": 76, "magnetic_order": "none"}, "notes_on_the_results": {"notes": ["Charges from +1 to −1 were calculated, in a supercell of 78 atoms whose images lie 9.8 Å apart. There, at one mean-value k-point, away from Γ, VASP relaxed 13 defect structures with PBEsol, and then, with r²SCAN, the best at each charge that the defect held. A relaxation stops, often at its first step in the second functional, once it is predicted to gain under 4 meV more in the first or 8 meV in the second, and that gain is counted. One that runs out of steps may have up to 50 meV left. The size correction (after Kumagai and Oba) uses a static permittivity of 11.9 to 13.9 by axis. Of three sites it is on the one that is lowest at a charge of +1, by 0.45 and 1.21 eV in PBEsol. Its other charges were started only there, and on another site its levels may differ. Of the four sites that O has, only three were calculated.", "VASP then ran DD-RSH-CAM on three of the defect's structures and on the perfect cell, with the atoms held. Those are the states that were stable in r²SCAN or might become so, and the hybrid hasn't tested any other charge. The valence-band top is the perfect cell's highest level, moved by r²SCAN's step from its k-point to the true top, and the gap of 6.9 eV is DD-RSH-CAM's by our DFT code. DD-RSH-CAM's share of exact exchange falls from 100% at short range to 24% at long range, which is the inverse of the crystal's electronic permittivity, and is half way between at 0.3 Å.", "As the Fermi level rises through the gap, the defect's charge goes from +1 to 0, then −1. (+1/0) lies 3.34 eV above the valence-band top and 3.60 eV below the conduction-band bottom. (0/−1) lies 3.36 eV above the valence-band top and 3.59 eV below the conduction-band bottom.", "Counting from the valence-band top, the study from r²SCAN's energies, in HSE06's gap of 5.4 eV, has (+1/−1) at 2.27 eV. That puts (+1/−1) 3.18 eV below HSE06's conduction-band bottom.", "At a charge of +1, it has 1 O at 1.64 Å, where O had 1 O at 1.46 Å. At a charge of 0, with one unpaired electron and 83% of the atoms' spin on one O and one Cl, it has 1 O at 2.07 Å and 2 Sc at 2.46 Å, where O had 1 O at 1.46 Å and 2 Sc at 2.27 Å. At a charge of −1, it has 3 Y at 2.62 to 3.09 Å, 3 Sc at 2.62 to 2.71 Å and 8 O at 2.67 to 3.02 Å, where O had 8 O at 1.46 to 3.12 Å, 2 Sc at 2.27 Å and 1 Y at 2.37 Å, and lies 0.4 Å off the site, and one O atom has moved 1.6 Å away from the defect's site.", "At a charge of +1, DD-RSH-CAM leaves a force of 1.6 eV/Å, net of any in the perfect cell, on an atom, so that state might gain up to some tenths of an eV by relaxing.", "The charge 0 is stable by only 0.01 eV, which is within this method's error, so it may not be stable at all. In our tests on nine oxides of Zn, Cd or main-group metals, DD-RSH-CAM's gap was always wider than the measured one, by 0.7 eV on average. So this gap may be too wide, and levels may lie nearer one edge or both than is given."]}, "run_times": {"this_property": ["Our DFT code, r²SCAN DFPT permittivity and Born charges with their ground state (6 atoms, 128 k-points, further k-points of its own for the field's response): 7 s on 4 vCPUs (AMD EPYC).", "Our DFT code, RPA@r²SCAN dielectric matrix at one q-point with its ground state (6 atoms, 9 k-points, 631 empty bands, 150 eV screening cutoff): 10 s on 4 vCPUs (AMD EPYC).", "Our DFT code, DD-RSH-CAM single point (6 atoms, 100 k-points): 24 s on 16 vCPUs (AMD EPYC).", "Our DFT code, DD-RSH-CAM's screened stand-in single point with band energies (6 atoms, 100 k-points, bands at 5 k-points): 37 s on 16 vCPUs (AMD EPYC).", "Our DFT code, r²SCAN single point (6 atoms, 128 k-points): 7 s on 4 vCPUs (Intel Xeon 6975P-C).", "Our DFT code, HSE06 single point with band energies (6 atoms, 100 k-points, bands at 5 k-points): 29 s on 16 vCPUs (AMD EPYC).", "Our DFT code, r²SCAN single point with band energies (6 atoms, 288 k-points, bands at 4 k-points): 7 s on 4 vCPUs (AMD EPYC).", "Our DFT code, r²SCAN DFPT Γ-point phonons, permittivity and Born charges with their ground state (6 atoms, 128 k-points, further k-points of its own for the field's response): 10 s on 16 vCPUs (AMD EPYC).", "pydefect, finite-size charge corrections, 14 runs: 2 to 3 s each on 4 vCPUs (AMD EPYC), summing to 34 s.", "Its runs, timed or not, include those on the perfect crystal, and the semilocal search for the defect's structures."]}}